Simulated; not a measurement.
{"formula": "BiSbO4", "space_group": "C2/c", "property": "relaxed structure and ground state", "method": {"name": "LDA", "program": "dft", "in_general": "The crystal is relaxed with density functional theory in a plane-wave PAW code, using LDA, the local density approximation, with spin. DFT starts from a learned potential's guess (PET-MAD or PET-OMat) where that lies near the starting structure, and from the starting structure too where the guess goes far. A few collinear magnetic orders are tried wherever a moment survives, and the relaxation keeps the starting symmetry unless such an order lowers it. All this is at 0 K, for perfectly ordered crystals, without zero-point energy, spin–orbit coupling, a Hubbard U or long-range dispersion forces.", "caveats": ["Spin–orbit coupling, which is left out, may narrow this gap. In our tests on 266 insulators with bismuth, pooled over methods from PBE and r²SCAN to hybrids and G₀W₀, it took 0.45 eV off the gap in the median, and up to 1.7.", "Its PAW files were made for PBE, and in tests two programs' LDA formation energies typically differed by 0.01 eV per atom, and by 0.02 in oxides."]}, "values": {"volume_Å3_per_atom": 12.62, "density_g_per_cm3": 8.66, "formation_energy_eV_per_atom": -1.672, "band_gap_eV": 2.97, "least_direct_gap_eV": 3.01, "magnetic_order": "none"}, "structure": {"cell": {"a": 11.89, "b": 4.896, "c": 5.421, "beta": 106.34}, "sites": [["Bi", "4e", 0, 0.2469, 0.25], ["Sb", "4c", 0.25, 0.25, 0], ["O", "8f", 0.0956, 0.0922, 0.9646], ["O", "8f", 0.1843, 0.4489, 0.6686]], "relaxed_in": "LDA", "starting_structure": "a measured one from the Crystallography Open Database", "before_relaxation": {"space_group": "C2/c", "cell": {"a": 12.029, "b": 4.878, "c": 5.452, "beta": 105.29}, "sites": [["Bi", "4e", 0, 0.2375, 0.25], ["Sb", "4c", 0.25, 0.25, 0], ["O", "8f", 0.095, 0.091, 0.966], ["O", "8f", 0.188, 0.458, 0.678]]}}, "measured": ["Measured at 293 K: a = 12.029 Å, b = 4.878 Å, c = 5.452 Å and β = 105.29° (Acta Chemica Scandinavica, 1995; COD 1558107). The relaxed volume is 1.9% smaller. In the measured cell, the relaxed fractional coordinates put every atom within 0.08 Å of its measured place."], "notes_on_the_results": {"notes": ["Relaxed BiSbO₄: space group C2/c, 12 atoms in the primitive cell, 12.62 Å³ per atom, 8.66 g/cm³", "Neighbours: Bi has 8 O (4 at 2.16 to 2.29 and 4 at 2.79 to 2.85 Å). Sb has 6 O (2 at 1.95, 2 at 2.00 and 2 at 2.01 Å) [SbO₆ octahedron, angles 82 to 98°]. O1 has 1 Sb at 1.95 Å and 2 Bi at 2.16 and 2.29 Å. O2 has 2 Sb at 2.00 and 2.01 Å (132° apart) and 2 Bi at 2.79 and 2.85 Å. The shortest Bi–Sb distance is 3.60 Å, Bi–Bi 3.63 Å and Sb–Sb 3.65 Å.", "Formation energy: −1.672 eV per atom, from rhombohedral Bi (space group R-3m), rhombohedral Sb (space group R-3m) and O₂ molecules.", "Magnetism: no moments survive from a start with parallel spins.", "Band gap (LDA): 2.97 eV, indirect, from a point near k = (0.26, 0.45, 0.16) to the zone-boundary point k = (1, 0, 0). The least direct gap is 3.01 eV, at a point near k = (0.54, 0, 0.05). Spin–orbit coupling, which is left out, may narrow this gap. In our tests on 266 insulators with bismuth, pooled over methods from PBE and r²SCAN to hybrids and G₀W₀, it took 0.45 eV off the gap in the median, and up to 1.7. Here k is in the reciprocal axes of the conventional cell."]}, "run_times": {"this_calculation": ["LDA single point, 2 runs (12 atoms): 16 s (60 k-points, spin-polarised) and 18 s (280 k-points) on 4 vCPUs (Intel Xeon).", "LDA relaxation (12 atoms, 60 k-points, 6 steps): 19 s on 4 vCPUs (Intel Xeon).", "LDA single point with band energies, 3 runs (12 atoms, 60 k-points): from 7 s (bands at 17 k-points) to 26 s (bands at 135 k-points) on 4 vCPUs (Intel Xeon), summing to 45 s.", "Together these used 6.5 vCPU-minutes."]}}